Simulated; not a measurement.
{"formula": "Y2Zn6In", "space_group": "P-3m1", "property": "plasma frequency and Fermi velocity", "method": {"name": "r²SCAN", "program": "The DFT code and BoltzTraP2 26.3.1", "known_error": "In our tests on 28 metals, its plasma frequencies missed the measured ones by 13% in the median and were mostly too high, most of all in the magnets Fe and FeSn, at 1.7 and 2.6 times the measured."}, "notes": ["BoltzTraP2 interpolated the bands from 394 irreducible k-points. The sums over the Fermi surface are at 300 K, without spin–orbit coupling. The plasma frequency is Drude's, unscreened. All electrons are taken to have one mean free path λ, which isn't calculated. Correlations that make electrons heavier are left out."], "structure": {"cell": {"a": 5.761, "c": 5.831}, "sites": [["Y", "2d", "1/3", "2/3", 0.1509], ["Zn", "6i", 0.1836, 0.8164, 0.6512], ["In", "1a", 0, 0, 0]], "relaxed_in": "r²SCAN", "starting_structure": "a calculated one from the Alexandria database"}, "values": {"plasma_frequency_eV": 4.71, "rms_fermi_velocity_1e5_m_per_s": 5.1, "resistivity_times_mean_free_path_1e-16_ohm_m2": 12.6, "lowest_plasma_frequency_eV": 4.61, "highest_plasma_frequency_eV": 4.91, "resistivity_times_mean_free_path_along_best_axis_1e-16_ohm_m2": 11.4, "resistivity_times_mean_free_path_along_worst_axis_1e-16_ohm_m2": 13.4}, "ground_state": {"method": "r²SCAN", "program": "dft", "energy_above_hull_meV_per_atom": 79, "magnetic_order": "none"}, "notes_on_the_results": {"notes": ["The plasma frequency is 4.61 eV in the ab plane and 4.91 along c, with a root mean square of 4.71. On their own k-mesh, these sums have 0.61 states per eV and atom at the Fermi level.", "The resistivity times λ is 13.4 × 10⁻¹⁶ Ω m² in the ab plane and 11.4 along c, with a harmonic mean of 12.6."]}, "run_times": {"this_property": ["r²SCAN single point with band energies (9 atoms, 336 k-points, bands at 62 k-points): 14 s on 4 vCPUs (AMD EPYC).", "r²SCAN single point with band energies, 4 runs (9 atoms, 336 k-points): from 9 s (bands at 165 k-points) to 20 s (bands at 394 k-points) on 16 vCPUs (AMD EPYC), summing to 59 s.", "BoltzTraP2, band interpolation and Boltzmann transport, 3 runs (9 atoms, 6 bands): from 8 s (62 irreducible k-points) to 10 s (165 irreducible k-points) on 4 vCPUs (AMD EPYC), summing to 26 s.", "Together these used 18 vCPU-minutes."]}}